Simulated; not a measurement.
{"material": "amorphous SiO₂/largely crystalline HfO₂ with an oxide layer of 75% Tb and 25% P", "family": "dipole layers between amorphous silica and largely crystalline hafnia", "design": {"dopant": "Tb", "codopant": "P", "share": 25}, "added_cations_1e14_per_cm2": {"P": 1.81, "Tb": 5.44}, "method": "Learned potentials made this structure. NEP89 quenched the two films, and PET-MAD relaxed them, and then, with every mass set to 25 u, melted the middle of the stack at 5000 K, held it at 3200 K for 4.5 ps, cooled it to 1400 K in 9 ps and then to 100 K, and relaxed it. r²SCAN in our DFT code at 500 eV (PAW, Γ point, dipole correction) then relaxed it for up to 12 steps, towards 0.12 eV/Å. Atoms tagged 0 stayed where the potentials put them, and those tagged 2 moved as one body. The undoped stacks' and crystalline oxides' values were calculated beforehand in our DFT code, with the same PAW files. A threshold shift is the vacuum step of a blank, which is the same stack with a layer of HfO₂, less this stack's. The learned potential is poor for open 4f shells, so it melted Y in place of Tb, and only the DFT relaxation tells the two apart. There Tb is trivalent, with its 4f electrons held in the core, so their levels are left out of the gap. In trials with P alone, no chain of bonds joined the silica to the hafnia in 3 of 16 cells. The shift of such a cell is that of two separate faces with the oxide between them, and not of a bonded gate stack.", "check_against_measurements": "This method missed its check: for six elements, differences between mean shifts were 0.32 V off, where 0.25 was allowed and predicting no change gives 0.44. That supports a large change's direction, and not its size. The other quantities are unchecked. No measured shift was compared for P. No measured shift was compared for Tb.", "limits": "There is no silicon channel, gate metal or fixed charge, and the layer was put at the interface by hand. The potentials have no explicit long-range electrostatics. PET-MAD's energies favour large dipoles more than r²SCAN's do, so it probably exaggerates differences between layers. The slab's free faces can set its gap. The melt's height is fixed by an assumed volume for each oxide, which the added thickness mostly repeats.", "note": "This is one small glass. Its step scatters from glass to glass by 0.6 to 1.2 V, depending on the layer, so only the mean of many is a prediction. A state's shares are as our DFT code divides it among the atoms, and another division would give other shares.", "caution": "Some of these results are doubtful; see the notes after them.", "zero_of_the_shifts": "The blank only adds HfO₂ to HfO₂, which should shift nothing, yet its vacuum step lies 0.26 ± 0.05 V from that of the stack with no layer, for an unknown cause. So the zero of these shifts is unsure by about that much, and those from the blank were mostly more negative than the measured ones.", "threshold_shift_of_all_cells_V": {"mean": -0.314, "standard_error": 0.079, "cells": 126, "mean_from_the_stack_with_no_layer": -0.048}, "r2SCAN": {"vacuum_step_hafnia_less_silica_eV": -1.375, "slab_gap_eV": 4.034, "highest_filled_state_shares": {"O": 0.94, "Si": 0.0, "Hf": 0.03, "Tb": 0.02, "P": 0.0}, "lowest_empty_state_shares": {"O": 0.39, "Si": 0.0, "Hf": 0.61, "Tb": 0.0, "P": 0.0}, "threshold_shift_V": 0.827, "largest_force_left_eV_per_angstrom": 0.104, "dopants": {"P": {"effective_coordination_number": 3.98, "oxygen_bond_angstrom": 1.538, "share_of_its_oxygens_on_Si": 0.0, "share_of_its_oxygens_on_Hf": 0.88}, "Tb": {"effective_coordination_number": 5.4, "oxygen_bond_angstrom": 2.307, "share_of_its_oxygens_on_Si": 0.32, "share_of_its_oxygens_on_Hf": 0.71}}, "Si_O_Si_bridges": 43, "oxygens_on_one_Si": 10, "O_O_bonds": 0}, "structure_from_the_learned_potentials": {"cell_angstrom": [10.5, 10.5, 29.0], "elements": "O O Si Si O O O O O Si O O O Si Si Si O O Si O Si O O Si O Si O Si O O O O O O O Si Si O Si O Si Si Si O O O Si Si O Si O O O O Si O O Si O O O O O O Si O O O O O Si O Hf O O O O Hf Hf Hf O O O O O Hf O Hf O Hf O O O O Hf Hf O O Hf O O O Hf Hf Hf O O O O Hf O O Hf O O Hf Hf O O O O O O O O Hf O Hf O O O O Hf O O O Hf Hf O Hf O O Hf O O O Tb Tb P O O O O O O O P O Tb Tb O O O O Tb Tb", "tags": "0101110001010011111010110011101101100000001000010100000110111011010100112212122211112121211122221212111212221122211211221221111211121221222112121111111111111111111111", "positions_angstrom": [[4.548, 9.423, 6.083], [9.748, 3.559, 9.172], [1.286, 8.733, 8.692], [1.446, 0.243, 14.013], [4.785, 3.742, 9.918], [3.345, 1.422, 10.302], [8.358, 1.677, 8.254], [8.595, 7.397, 7.547], [8.01, 4.345, 7.359], [4.547, 5.39, 9.877], [7.079, 8.586, 5.594], [6.658, 9.239, 11.442], [4.397, 6.359, 8.47], [4.321, 5.8, 6.974], [2.0, 9.131, 11.687], [4.865, 2.156, 10.407], [8.802, 8.455, 10.016], [8.235, 4.33, 11.24], [9.526, 4.665, 10.311], [0.946, 1.65, 8.236], [9.361, 7.349, 8.963], [2.76, 8.645, 8.005], [6.014, 1.368, 9.553], [0.426, 6.252, 15.242], [8.089, 6.135, 5.368], [7.242, 4.876, 6.014], [9.883, 7.074, 14.269], [2.4, 2.061, 9.086], [5.282, 1.947, 11.986], [6.336, 0.711, 5.112], [3.475, 8.577, 12.062], [3.13, 5.63, 10.701], [6.229, 2.314, 7.151], [7.815, 6.845, 11.962], [2.413, 3.739, 12.356], [0.662, 1.818, 6.625], [0.393, 9.435, 6.018], [3.767, 2.085, 8.086], [6.037, 2.273, 5.553], [2.039, 2.406, 6.049], [8.977, 3.139, 7.823], [6.831, 1.205, 8.152], [7.989, 8.381, 11.446], [0.237, 0.528, 5.719], [6.647, 10.227, 7.531], [4.456, 2.57, 5.413], [3.451, 2.866, 6.668], [10.218, 8.4, 13.41], [1.895, 8.942, 5.576], [1.984, 4.438, 10.996], [9.952, 2.892, 6.54], [6.951, 3.549, 5.042], [3.434, 4.455, 6.95], [9.718, 8.455, 5.424], [8.378, 7.651, 5.96], [1.992, 3.508, 9.656], [0.769, 1.676, 14.265], [3.227, 8.516, 6.431], [8.976, 9.008, 12.603], [0.211, 9.673, 14.349], [1.816, 0.066, 12.436], [3.613, 6.975, 6.104], [4.356, 4.95, 14.51], [5.892, 5.907, 10.613], [6.135, 9.835, 6.033], [8.953, 5.947, 9.558], [0.512, 7.299, 8.869], [0.426, 4.947, 11.087], [0.296, 9.447, 7.631], [5.799, 5.492, 6.408], [7.084, 5.435, 11.662], [1.56, 9.379, 10.146], [1.208, 0.255, 22.428], [5.043, 9.01, 21.949], [5.02, 5.55, 18.509], [10.34, 0.259, 23.901], [1.35, 8.972, 18.407], [9.045, 2.005, 23.529], [1.208, 7.256, 22.427], [9.045, 9.004, 23.531], [3.654, 7.014, 16.106], [2.776, 10.239, 14.837], [7.549, 1.978, 14.008], [2.289, 7.259, 20.538], [5.088, 7.258, 23.907], [4.129, 0.73, 15.924], [7.9, 0.255, 23.957], [3.61, 5.676, 19.986], [2.32, 2.005, 22.145], [5.616, 9.282, 19.28], [10.332, 0.45, 17.08], [9.621, 2.906, 19.252], [10.341, 7.258, 23.902], [7.9, 3.756, 23.956], [3.792, 9.004, 23.532], [6.457, 7.256, 22.433], [6.414, 6.746, 16.536], [10.293, 5.511, 21.944], [2.547, 9.222, 19.998], [7.568, 2.006, 22.145], [10.485, 4.91, 16.018], [1.738, 5.868, 14.375], [5.944, 2.945, 13.683], [1.208, 3.756, 22.428], [4.892, 5.389, 16.381], [7.899, 7.255, 23.958], [5.088, 0.257, 23.906], [7.569, 5.506, 22.144], [4.034, 2.142, 17.91], [6.342, 8.859, 15.9], [7.571, 9.005, 22.145], [5.089, 3.757, 23.908], [3.792, 5.505, 23.534], [3.58, 3.708, 20.192], [2.023, 5.74, 18.555], [3.793, 2.004, 23.534], [0.251, 1.225, 18.822], [6.299, 7.449, 20.161], [10.294, 9.01, 21.945], [5.042, 5.51, 21.95], [3.93, 8.124, 18.852], [10.34, 3.757, 23.9], [2.648, 3.756, 23.956], [5.114, 9.912, 17.242], [6.454, 3.334, 20.348], [7.996, 1.921, 19.941], [4.258, 2.293, 14.671], [6.457, 0.254, 22.434], [9.065, 0.306, 19.396], [7.172, 8.635, 18.067], [4.033, 0.142, 19.801], [2.648, 0.255, 23.956], [2.35, 7.406, 17.56], [10.293, 2.01, 21.943], [2.321, 9.006, 22.141], [1.319, 0.332, 20.296], [9.044, 5.505, 23.53], [6.456, 3.756, 22.433], [5.042, 2.011, 21.95], [4.813, 2.172, 19.893], [9.095, 6.758, 18.473], [2.647, 7.255, 23.955], [7.09, 6.567, 18.494], [2.32, 5.506, 22.143], [8.214, 9.518, 15.794], [7.792, 4.564, 17.957], [10.232, 4.864, 18.155], [3.668, 6.88, 13.75], [2.729, 2.844, 17.418], [5.654, 0.055, 14.831], [6.25, 3.68, 16.18], [1.574, 2.954, 18.415], [0.67, 7.384, 16.434], [6.467, 0.484, 20.248], [0.973, 8.071, 12.413], [3.108, 4.167, 16.758], [7.393, 3.288, 17.154], [2.283, 1.885, 16.318], [2.338, 3.584, 14.45], [9.474, 8.943, 17.621], [8.632, 2.749, 16.485], [6.38, 4.714, 12.901], [5.427, 8.119, 14.18], [6.878, 2.19, 18.148], [5.189, 9.882, 12.75], [9.158, 1.032, 15.139]]}, "structure_after_r2SCAN": {"cell_angstrom": [10.5, 10.5, 29.0], "elements": "O O Si Si O O O O O Si O O O Si Si Si O O Si O Si O O Si O Si O Si O O O O O O O Si Si O Si O Si Si Si O O O Si Si O Si O O O O Si O O Si O O O O O O Si O O O O O Si O Hf O O O O Hf Hf Hf O O O O O Hf O Hf O Hf O O O O Hf Hf O O Hf O O O Hf Hf Hf O O O O Hf O O Hf O O Hf Hf O O O O O O O O Hf O Hf O O O O Hf O O O Hf Hf O Hf O O Hf O O O Tb Tb P O O O O O O O P O Tb Tb O O O O Tb Tb", "tags": "0101110001010011111010110011101101100000001000010100000110111011010100112212122211112121211122221212111212221122211211221221111211121221222112121111111111111111111111", "positions_angstrom": [[4.548, 9.423, 6.083], [9.692, 3.573, 9.203], [1.286, 8.733, 8.692], [1.144, 0.547, 13.895], [4.765, 3.801, 9.864], [3.318, 1.474, 10.298], [8.358, 1.677, 8.254], [8.595, 7.397, 7.547], [8.01, 4.345, 7.359], [4.537, 5.44, 9.872], [7.079, 8.586, 5.594], [6.545, 9.323, 11.284], [4.397, 6.359, 8.47], [4.321, 5.8, 6.974], [1.852, 9.42, 11.646], [4.837, 2.233, 10.368], [8.773, 8.527, 9.926], [8.213, 4.444, 11.304], [9.481, 4.709, 10.32], [0.946, 1.65, 8.236], [9.357, 7.373, 8.953], [2.76, 8.645, 8.005], [5.995, 1.41, 9.549], [0.098, 6.486, 15.102], [8.089, 6.135, 5.368], [7.242, 4.876, 6.014], [9.61, 7.339, 14.112], [2.385, 2.093, 9.069], [5.207, 2.089, 11.958], [6.336, 0.711, 5.112], [3.35, 8.951, 11.993], [3.104, 5.686, 10.663], [6.229, 2.314, 7.151], [7.781, 7.002, 11.901], [2.366, 3.758, 12.253], [0.662, 1.818, 6.625], [0.393, 9.435, 6.018], [3.767, 2.085, 8.086], [6.037, 2.273, 5.553], [2.039, 2.406, 6.049], [8.977, 3.139, 7.823], [6.831, 1.205, 8.152], [7.904, 8.518, 11.319], [0.237, 0.528, 5.719], [6.647, 10.227, 7.531], [4.456, 2.57, 5.413], [3.451, 2.866, 6.668], [10.044, 8.669, 13.318], [1.895, 8.942, 5.576], [1.958, 4.492, 10.914], [9.952, 2.892, 6.54], [6.951, 3.549, 5.042], [3.434, 4.455, 6.95], [9.718, 8.455, 5.424], [8.378, 7.651, 5.96], [1.98, 3.567, 9.57], [0.449, 1.972, 14.114], [3.227, 8.516, 6.431], [8.878, 9.262, 12.41], [-0.055, 9.949, 14.281], [1.507, 0.354, 12.318], [3.613, 6.975, 6.104], [4.078, 5.324, 14.364], [5.881, 5.962, 10.589], [6.135, 9.835, 6.033], [8.92, 5.985, 9.555], [0.512, 7.299, 8.869], [0.408, 5.013, 11.036], [0.296, 9.447, 7.631], [5.799, 5.492, 6.408], [7.061, 5.574, 11.675], [1.454, 9.504, 10.088], [0.661, 0.639, 22.309], [4.496, 9.393, 21.83], [4.627, 5.9, 18.383], [9.792, 0.643, 23.782], [0.909, 9.242, 18.295], [8.498, 2.389, 23.409], [0.66, 7.639, 22.308], [8.498, 9.387, 23.412], [3.31, 7.364, 15.984], [2.449, 10.563, 14.75], [7.246, 2.194, 14.003], [1.895, 7.633, 20.461], [4.541, 7.642, 23.788], [3.792, 1.072, 15.816], [7.353, 0.639, 23.837], [3.211, 6.067, 19.867], [1.773, 2.389, 22.025], [5.157, 9.65, 19.162], [9.999, 0.8, 17.03], [9.174, 3.321, 19.183], [9.793, 7.642, 23.782], [7.352, 4.14, 23.836], [3.245, 9.388, 23.413], [5.909, 7.639, 22.314], [6.06, 7.09, 16.455], [9.745, 5.895, 21.824], [2.08, 9.576, 19.882], [7.021, 2.389, 22.026], [10.11, 5.139, 15.826], [1.435, 6.115, 14.269], [5.701, 3.217, 13.665], [0.66, 4.139, 22.308], [4.552, 5.728, 16.25], [7.352, 7.638, 23.838], [4.541, 0.641, 23.786], [7.022, 5.89, 22.025], [3.625, 2.499, 17.789], [6.01, 9.197, 15.836], [7.023, 9.388, 22.026], [4.541, 4.141, 23.788], [3.245, 5.888, 23.414], [3.11, 4.096, 20.06], [1.632, 6.097, 18.454], [3.246, 2.388, 23.415], [-0.203, 1.646, 18.742], [5.792, 7.793, 20.07], [9.746, 9.393, 21.825], [4.495, 5.894, 21.83], [3.482, 8.475, 18.733], [9.792, 4.14, 23.78], [2.1, 4.14, 23.836], [4.731, 10.259, 17.165], [5.948, 3.71, 20.217], [7.53, 2.314, 19.838], [3.963, 2.64, 14.601], [5.91, 0.638, 22.314], [8.601, 0.714, 19.28], [6.758, 8.976, 18.008], [3.551, 0.502, 19.664], [2.101, 0.639, 23.836], [1.964, 7.731, 17.427], [9.745, 2.394, 21.823], [1.774, 9.389, 22.022], [0.828, 0.686, 20.175], [8.497, 5.889, 23.41], [5.909, 4.14, 22.314], [4.494, 2.394, 21.83], [4.313, 2.541, 19.784], [8.681, 7.103, 18.407], [2.1, 7.639, 23.835], [6.671, 6.919, 18.42], [1.773, 5.889, 22.024], [7.89, 9.836, 15.734], [7.394, 4.938, 17.807], [9.829, 5.227, 17.975], [3.34, 7.258, 13.675], [2.335, 3.205, 17.269], [5.322, 0.367, 14.765], [5.944, 4.018, 15.995], [1.157, 3.312, 18.241], [0.282, 7.581, 16.332], [5.981, 0.871, 20.128], [0.912, 8.327, 12.459], [2.749, 4.526, 16.628], [7.055, 3.642, 17.017], [1.919, 2.25, 16.159], [2.023, 3.874, 14.33], [9.073, 9.284, 17.597], [8.325, 3.109, 16.408], [6.327, 4.934, 12.938], [5.202, 8.425, 14.102], [6.505, 2.566, 18.003], [5.139, 10.141, 12.616], [8.906, 1.34, 15.081]]}, "notes_on_the_results": {"known_limit": "Where our DFT code holds a lanthanide's 4f shell in the core, it uses pslibrary's PAW files with an added f projector. That projector was set by agreement with VASP, so a repeat in VASP isn't wholly independent. "}, "run_times": ["melt and quench of 2 cells with the learned potential PET-MAD, 64 runs (166 atoms): 2,420 to 5,360 s each on 4 vCPUs (AMD EPYC, Intel Xeon).", "r²SCAN relaxation in our DFT code, 128 runs (166 atoms): 146 to 1,028 s each on 16 vCPUs (AMD EPYC, Intel Xeon).", "HSE06 single point in our DFT code, 4 runs (166 atoms): 544 to 955 s each on 16 vCPUs (AMD EPYC, Intel Xeon)."]}